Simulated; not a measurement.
{"formula": "VFe6Sn", "space_group": "P4/mmm", "property": "Bader charges", "method": {"name": "r²SCAN, with Bader's analysis of the density", "program": "our DFT code", "known_error": "In our tests on over 100 crystals, our DFT code's and VASP's mean charges of an element differed by 0.01 e in the median, and by about 0.3 e at most, in perchlorates, where our DFT code's match a calculation with all the electrons."}, "notes": ["Sites are numbered by element in the order of the structure's list, and are given only where an element's atoms differ by 0.05 e or more.", "A Bader charge is not an oxidation state: in a salt it's usually smaller, and in an alloy it also counts how the atoms share the space.", "Our own script averages the atoms' charges, and gives any maximum of the density on a bond between two like atoms of a non-metal or metalloid to those atoms.", "Electrons between the atoms, as in an electride, count as an atom's unless the density has a maximum there.", "The values leave out spin–orbit coupling.", "The remaining notes are on the crystal's structure and ground state.", "r²SCAN puts the magnetic metals Cr, Fe and Co too low in energy beside many of their compounds, so one that has been made can seem unstable, most of all where that element is among its competing phases. r²SCAN puts grey tin, the reference for Sn, about 0.1 eV per atom too far below white tin, the metal (against the real difference in Mehl et al., arXiv:2010.07168). So a metal's formation energy can be about 0.1 eV too high for each Sn atom, as our fit to measured intermetallics also finds, with a wide scatter. That changes its energy above the hull only where elemental Sn is a competing phase.", "r²SCAN can give a metal moments that are too large, or that the real one lacks, and can choose the wrong order."], "values": {"mean_charges_e": {"V": 0.89, "Fe": -0.13, "Sn": -0.1}, "charges_of_unlike_sites_e": {"Fe1": 0.01, "Fe2": -0.08, "Fe3": -0.18}, "mean_basin_volumes_Å3": {"V": 10.4, "Fe": 12.6, "Sn": 17.4}}, "structure": {"cell": {"a": 4.189, "c": 5.904}, "sites": [["V", "1a", 0, 0, 0], ["Fe", "1b", 0, 0, 0.5], ["Fe", "1c", 0.5, 0.5, 0], ["Fe", "4i", 0, 0.5, 0.2329], ["Sn", "1d", 0.5, 0.5, 0.5]], "relaxed_in": "r²SCAN", "starting_structure": "a calculated one from the Open Quantum Materials Database"}, "ground_state": {"method": "r²SCAN", "program": "our DFT code", "energy_above_hull_meV_per_atom": 86, "magnetic_order": "ferrimagnetic"}, "run_times": {"this_property": ["Our DFT code, r²SCAN single point with Bader charges (8 atoms, 864 k-points, spin-polarised): 82 s on 4 vCPUs (AMD EPYC)."]}}